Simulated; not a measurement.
{"formula": "RbDyS2", "space_group": "R-3m", "property": "point defect", "of": {"defect": "Rb on Dy's site"}, "method": {"name": "r²SCAN+rVV10 supercell at one k-point, searched from several starting structures in PBEsol, corrected for its size, and set against HSE06's band edges", "program": "VASP 6.6.1, with our DFT code for the band edges and the permittivity, and pydefect 0.10.1 for the correction", "known_error": "This sort of defect wasn't checked systematically, but donors' levels deeper than 0.1 eV were 0.4 eV from measured ones on average, and anion vacancies' 0.6 eV, and localised holes were up to 0.8 eV too deep; formation energies were 0.5 eV off for Schottky and Frenkel pairs, nearly all in halides, and a like calculation of neutral oxygen vacancies was 0.8 eV off."}, "notes": ["Charges from +2 to −2 were calculated, in a supercell of 48 atoms whose images lie 11.3 Å apart. There, at one mean-value k-point, away from Γ, VASP relaxed 14 defect structures with PBEsol, and then, with r²SCAN+rVV10, the best at each charge that the defect held. A relaxation stops, often at its first step in the second functional, once it is predicted to gain under 4 meV more in the first or 8 meV in the second, and that gain is counted. One that runs out of steps may have up to 50 meV left. The size correction (after Kumagai and Oba) uses a static permittivity of 7.3 to 13.0 by axis.", "The remaining notes are on the crystal's structure and ground state.", "Dy is calculated as trivalent, with its 4f electrons held in the core, so their moment and levels are left out. Its PAW file is pslibrary's, regenerated with an added f projector that was set by agreement with VASP.", "The gap in r²SCAN+rVV10 is usually too narrow, but the 4f levels that are left out, above all Pr's and Tb's, can really lie inside a wide gap, and make the real one narrower still."], "caution": "Some of these results are doubtful; see the notes after them.", "values": {"host_band_gap_eV": 3.19, "stable_charges": [0, -1, -2], "further_charges_may_be_stable": true, "transition_levels": [{"charges": "0/-1", "above_valence_band_eV": null, "below_conduction_band_eV": null}, {"charges": "-1/-2", "above_valence_band_eV": 1.02, "below_conduction_band_eV": 2.17, "kind": "hole localised at the defect"}], "formation_energy_with_fermi_level_at_valence_band_top_eV": {"0": null, "-1": 3.51, "-2": 4.53}, "formation_energy_with_fermi_level_in_mid_gap_eV": 1.34, "growth_for_these_energies": {"favours_the_defect": "most", "chemical_potentials_from_elements_at_0_K_eV": {"Rb": -1.48, "Dy": -5.79}, "in_equilibrium_with": ["solid Rb₂S₂ from the Materials Project"]}, "opposite_growth": {"chemical_potentials_from_elements_at_0_K_eV": {"Rb": 0.0, "Dy": -0.6}, "in_equilibrium_with": ["solid DyS from the Materials Project"], "adds_to_formation_energy_eV": 3.72}, "unpaired_electrons_outside_4f_shells": {"-1": 1, "-2": 0}, "capture_of_a_carrier": {"charge_before": -1, "captures": "electron", "zero_phonon_line_eV": 2.17, "relaxation_energy_eV": 0.53, "mean_phonon_energy_meV": 21, "huang_rhys_factor": 24.9, "classical_barrier_to_nonradiative_capture_eV": 1.25, "emission_peak_if_radiative_eV": 1.64, "emission_width_at_300_K_eV": 0.4}}, "structure": {"cell": {"a": 4.036, "c": 22.828}, "sites": [["Rb", "3a", 0, 0, 0], ["Dy", "3b", 0, 0, 0.5], ["S", "6c", 0, 0, 0.2312]], "relaxed_in": "r²SCAN+rVV10", "starting_structure": "a measured one from the Crystallography Open Database"}, "ground_state": {"method": "r²SCAN+rVV10", "program": "our DFT code", "energy_above_hull_meV_per_atom": 0, "magnetic_order_without_4f_moments": "none"}, "notes_on_the_results": {"notes": ["Aligned by the mean electrostatic potential, HSE06's valence-band top lies 0.36 eV below r²SCAN+rVV10's, and its conduction-band bottom 0.23 eV above r²SCAN+rVV10's, whose gap is 2.61 eV with the supercell's settings. The 4f electrons of Dy are held in the core, so any band edge, level or trapping that they would bring is left out. Unless it is said below, a deep level stays put while those edges move, so its depth changes by that edge's shift.", "The level (0/−1) isn't given: a further hole may well be held like the one before it, but this method can't show how deeply. At the level (−1/−2) the hole is localised on a single S (one with 2 Dy and 4 Rb neighbours). Its energy is taken from the orbital that it empties, in the distorted cell with that orbital filled, since r²SCAN would spread it out, and moves with the valence-band top from r²SCAN to HSE06. It isn't known whether the defect can turn positive.", "At a charge of −2, it has 6 S at 3.08 Å, where Dy had 6 S at 2.76 Å. At a charge of −1 the defect has the localised hole. 58% of its orbital is on one S, with 8% on one Rb and 8% on another S nearby. The first S's 2 bonds to Dy, of 2.70 Å, lengthen by between 0.11 and 0.15 Å, and its 4 bonds to Rb, of 3.08 to 3.31 Å, change by between −0.01 and +0.12 Å.", "At a charge of 0 it or the atoms near it can rearrange, but the best such structure that was found misses being stable by 0.79 eV where it comes nearest: it has 6 S at 2.89 to 3.11 Å and 1 Dy at 3.43 Å, where Dy had 6 S at 2.76 Å, and lies 0.5 Å off the site, and 2 S atoms have moved 0.8 Å off their sites, and two S have formed a bond of 2.18 Å.", "At a charge of −1 the defect can capture an electron from the conduction-band bottom, which frees 2.17 eV. The atoms then move, by 3.8 amu^½ Å in mass-weighted distance, and give 0.53 eV to phonons, so the emission peaks at 1.64 eV. Of that relaxation, 0.22 eV is the correction for the cell's size, mostly for the ions' polarisation beyond it. The motion and its forces are only those within the cell. By the forces that set off that motion, the phonons' mean energy is 21 meV, and so the Huang–Rhys factor is 25. That makes the band 0.25 eV wide at half its height in the cold, and 0.40 eV at 300 K. The two states' parabolas cross 1.3 eV up, which is the classical barrier to capture without light. Any error in HSE06's gap passes into these energies. Stiff modes rule the phonons' mean energy, so the Huang–Rhys factor is a lower bound. In our tests in GaN, this method's emission peaks were 0.15 to 0.9 eV too low.", "These further numbers aren't settled. By r²SCAN+rVV10's own states, at +1, 0, −1 and −2, without the trapped one, (0/−1) lies 0.10 eV inside the valence band. A carrier in a wide orbital is counted from its band edge there, and moves with it from r²SCAN to HSE06. The energy of so spread a hole depends on the cell. At its one k-point, the perfect crystal's highest filled level lies 0.19 eV below the valence-band top.", "These numbers aren't settled, and are only for information. With the Fermi level at the valence-band top, the formation energy came out at 3.41 eV or less at a charge of 0. A bound isn't a run's energy, but that of the next charge with a weakly bound carrier added.", "With the Fermi level less than 0.93 eV below the conduction-band bottom its energy is below zero, so it would form until it had pushed the Fermi level back.", "Only the nearest neighbours are listed, so longer bonds may be left out. HSE06 often makes so wide a gap too narrow, by a few tenths of an eV or, in the widest, by over 2 eV, so levels may lie further from one edge or both than is given, and one just inside the true gap may be missed. The edges' error also passes into the formation energies of charged states, and of those with a shallow or localised carrier."]}, "run_times": {"this_property": ["Our DFT code, r²SCAN single point, 2 runs (4 atoms): 5 s (100 k-points) and 6 s (432 k-points) on 4 vCPUs (AMD EPYC).", "Our DFT code, r²SCAN single point with band energies, 3 runs (4 atoms): from 5 s (100 k-points, bands at 8 k-points) to 6 s (196 k-points, bands at 4 k-points) on 4 vCPUs (AMD EPYC), summing to 17 s.", "Our DFT code, HSE06 single point (4 atoms, 100 k-points): 11 s on 16 vCPUs (AMD EPYC).", "Our DFT code, r²SCAN DFPT Γ-point phonons, permittivity and Born charges with their ground state (4 atoms, 100 k-points, 240-point k-mesh for the field's response in a reduced basis, 1,400-point k-mesh for the sum of the electric susceptibility): 2.7 min on 4 vCPUs (AMD EPYC).", "pydefect, finite-size charge corrections, 17 runs: 2 to 4 s each on 4 vCPUs (AMD EPYC), summing to 37 s.", "Its runs, timed or not, include those on the perfect crystal, and any on an element, but not those behind its hull of competing phases."]}}